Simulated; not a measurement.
{"formula": "Ba2La2ZnW2O12", "space_group": "R-3", "property": "Seebeck coefficient against doping and temperature", "of": {"carriers": "electrons"}, "method": {"name": "Boltzmann equation at a constant relaxation time, on HSE06's bands with spin–orbit coupling, as our own script fitted them to its levels and r²SCAN's", "program": "The DFT code and BoltzTraP2 26.3.1", "known_error": "In our only tests with gaps over 1 eV in r²SCAN, on three oxides and TiCoSb, whose gaps reach 2.2 eV, it fell short of all 14 measured coefficients, typically by a third. Our checks add no k-points between the lines that a note describes, so a value can occasionally be off by several times what they show, above all where many bands cross near an edge, as in a supercell."}, "notes": ["Each mass is that of one parabolic band with as many electrons and the same conductivity or Seebeck coefficient.", "The values without an axis are for grains of all orientations side by side.", "While one sign of carrier conducts, the coefficient depends on how the relaxation time changes with energy, and not on its length. The second set of values has scattering in proportion to the density of states, which in doped crystals missed measurements by more, nearly always falling short, and sometimes had the wrong sign.", "Doping only moves the Fermi level in the static crystal's bands, which is crude at 10²¹ per cm³. Phonon drag and polarons are left out, and whether the crystal can be so doped or so heated isn't calculated.", "The remaining notes are on the crystal's structure and ground state.", "In a wide-gap oxide of Ti, V, Nb, Ta, Mo or W, the gap in r²SCAN is typically 0 to 15% below the measured edge of absorption, by our tests."], "caution": "Some of these results are doubtful; see the notes after them.", "structure": {"cell": {"a": 5.698, "c": 27.456}, "sites": [["Ba", "6c", 0, 0, 0.1338], ["La", "6c", 0, 0, 0.293], ["Zn", "3a", 0, 0, 0], ["W", "6c", 0, 0, 0.4185], ["O", "18f", 0.0084, 0.4662, 0.1175], ["O", "18f", 0.0283, 0.4476, 0.2949]], "relaxed_in": "r²SCAN", "starting_structure": "a calculated one from the Open Quantum Materials Database"}, "values": {"net_doping_per_cm3": [1e+18, 1e+19, 1e+20, 1e+21], "seebeck_coefficient_microvolt_per_K": {"300 K": [-742, -544, -346, -148], "600 K": [-790, -592, -393, -193], "900 K": [-816, -618, -419, -219]}, "seebeck_coefficient_with_scattering_by_density_of_states_microvolt_per_K": {"300 K": [-715, -517, -318, -118], "600 K": [-773, -575, -376, -178], "900 K": [-810, -612, -413, -215]}, "seebeck_coefficient_by_axis_microvolt_per_K": {"a": {"300 K": [-742, -543, -345, -146], "600 K": [-788, -590, -391, -190], "900 K": [-814, -616, -417, -217]}, "c": {"300 K": [-756, -558, -361, -182], "600 K": [-820, -622, -424, -225], "900 K": [-842, -644, -445, -245]}}, "conductivity_over_relaxation_time_1e18_per_ohm_m_s": {"300 K": [0.0066, 0.066, 0.65, 5.7], "600 K": [0.0038, 0.038, 0.37, 3.3], "900 K": [0.0025, 0.025, 0.25, 2.3]}, "conductivity_over_relaxation_time_by_axis_1e18_per_ohm_m_s": {"a": {"300 K": [0.0094, 0.094, 0.93, 8.1], "600 K": [0.0053, 0.053, 0.52, 4.7], "900 K": [0.0035, 0.035, 0.34, 3.2]}, "c": {"300 K": [0.001, 0.01, 0.1, 0.89], "600 K": [0.00071, 0.0071, 0.071, 0.67], "900 K": [0.00054, 0.0054, 0.054, 0.51]}}, "fermi_level_above_the_conduction_band_bottom_eV": {"300 K": [-0.17, -0.11, -0.05, 0.02], "600 K": [-0.4, -0.28, -0.16, -0.04], "900 K": [-0.64, -0.46, -0.28, -0.1]}, "conductivity_mass_in_electron_masses": {"300 K": [4.3, 4.3, 4.3, 4.9], "600 K": [7.5, 7.5, 7.6, 8.4], "900 K": [11, 11, 11, 12]}, "seebeck_mass_in_electron_masses": {"300 K": [6.9, 6.9, 6.8, 6.0], "600 K": [5.0, 5.0, 4.9, 4.5], "900 K": [4.1, 4.1, 4.0, 3.8]}, "highest_power_factor_over_relaxation_time_1e10_W_per_m_K2_s": {"300 K": 13, "600 K": 12, "900 K": 11}, "doping_at_that_power_factor_per_cm3": {"300 K": 6e+20, "600 K": 9e+20, "900 K": 1e+21}, "seebeck_coefficient_at_that_power_factor_microvolt_per_K": {"300 K": -190, "600 K": -200, "900 K": -219}, "gap_of_these_bands_eV": 4.7}, "ground_state": {"method": "r²SCAN", "program": "dft", "energy_above_hull_meV_per_atom": 4, "magnetic_order": "none"}, "notes_on_the_results": {"notes": ["The bands are r²SCAN's, corrected by a fit to HSE06's own levels at 34 k-points. Near the edges the fit misses a point that is left out of it by about 5 meV, on average.", "The bands have a gap of 4.70 eV, against a gap of 3.59 eV in r²SCAN with spin–orbit coupling. HSE06 places f bands only roughly, so these results would be unreliable if the narrow f bands of La lay near a band edge, which this calculation doesn't tell.", "Within 0.3 eV of their bottom, the conduction bands have minima at the zone-boundary point k = (0.5, 0, 0.5) (3 valleys), at the zone-boundary point k = (0, 0, 1.5) (one valley, 0.06 eV higher), at the zone-boundary point k = (0, 0.5, 1) (3 valleys, 0.09 eV higher), at Γ (one valley, 0.16 eV higher) and further off at other points. Here k is in the reciprocal axes of the conventional cell. Valleys with a barrier of under 15 meV between them count as one. Where two bands cross, the interpolation can make the crossing look like a valley.", "The sums count the calculated bands' states within 1.2 eV of the band edges, with BoltzTraP2's limit on the Fermi function's argument (fd._FD_XMAX) set to 60. For the second set, our script finds the mean squared velocity at each energy in bins of 0.005 meV, on up to eight randomly shifted k-meshes.", "BoltzTraP2 interpolated the bands from 226 k-points that symmetry leaves distinct, and misses further points near the edges by about 1 meV. The crystal's lattice planes lie up to 9.2 Å apart, so each k-point near a band edge was put on a line of 16 across the zone, at right angles to those planes. As a check, the sums were repeated with lines of half as many, and with a Fourier series that is smoother from one line to the next, each time with other random shifts. That changes the given tables of Seebeck coefficients and conductivities by 4% or less, with a coefficient's size taken as at least 86 μV/K and at most 500.", "The highest power factor is sought among the dopings of 10¹⁷ to 10²¹ per cm³ that give the coefficient the carriers' own sign, and leave the Fermi level within 0.5 eV of the gap. At 900 K it is still rising at one of those limits."]}, "run_times": {"this_property": ["r²SCAN+SOC single point with band energies, 6 runs (19 atoms, 32 k-points): from 12 s (bands at 4 k-points) to 42 s (bands at 74 k-points) on 16 vCPUs, summing to 3.0 min.", "Gaussian-process model of a hybrid's correction to the bands, 3 runs: 1 to 2 s each on 4 vCPUs (Intel Xeon), summing to 4 s.", "HSE06+SOC single point with band energies, 2 runs (19 atoms, 16 k-points, light settings): 2.9 min (bands at 12 k-points) and 4.3 min (bands at 18 k-points) on 16 vCPUs (AMD EPYC).", "BoltzTraP2, band interpolation and Boltzmann transport, 3 runs (19 atoms, 17 bands): from 23 s to 25 s (both of those: 226 irreducible k-points) on 4 vCPUs (AMD EPYC), summing to 71 s.", "BoltzTraP2, band interpolation and search for valleys (19 atoms, 17 bands, 84 irreducible k-points): 4 s on 4 vCPUs (AMD EPYC).", "Together these used 2.8 vCPU-hours."]}}